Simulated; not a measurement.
{"formula": "GdScS3", "space_group": "Pnma", "property": "lattice thermal conductivity", "of": {"temperature_K": 600}, "method": {"name": "the phonons' Boltzmann equation with three-phonon, four-phonon and isotope scattering but none by spins, and wave-like tunnelling between branches, on forces from r²SCAN", "program": "The DFT code, phono3py 4.13 and FourPhonon 1.3, with our own scripts for the force constants", "known_error": "In our test of r²SCAN near 300 K on 7 crystals with such strongly damped phonons, it was typically a factor of 1.4 from the measured value, and mostly too low. None of those was a metal or a magnet, or held hydrogen."}, "notes": ["The conductivity is a mean over directions, for the perfect lattice as it is at 0 K, whether or not that survives to this temperature.", "The force constants were fitted to the forces in 70 randomly displaced supercells, with Born charges found by perturbation theory with PBEsol, on the crystal as relaxed in that.", "The forces are those of the antiferromagnetic state that was calculated, at 0 K. Heat that the spins carry is left out, and so is their scattering of phonons. That scattering would lower the lattice's part, above all where the spins are disordered. In our test at 300 K, MnF₂, MnO and MnTe, and NiO and Fe₂O₃ with a U, came out at 0.7 to 1.4 times their measured conductivities, but Cr₂O₃ at 3.4 times.", "The strongest bonds set the cubic forces' share, which says little of a loosely held atom.", "The carriers' medians are weighted by the heat that each mode carries, and that of the free path needn't be the product of the other two. These medians follow whichever modes still carry the heat, so more scattering can raise them.", "Branches are counted from the lowest at each wavevector.", "The phonons' mesh has 315 wavevectors, and a listed mode's share of the heat is that of all its equivalent wavevectors together. The modes nearest Γ also stand for the longer waves that the mesh misses, so their shares, and those of the lowest frequencies, depend on the mesh. The four-phonon rates are sampled at random, so the lifetime and share of a mode that is scattered mostly that way can be far off.", "Tunnelling between branches is in the conductivity, and is left out of the shares of the heat and of the medians.", "An element's sites are numbered in the order in which the structure lists them.", "The heat capacity and the diffusivity too are the vibrations' alone.", "Wavevectors q are in the reciprocal axes of the conventional cell.", "The remaining notes are on the crystal's structure and ground state.", "The gap in r²SCAN is typically 20 to 30% too narrow, by our tests.", "r²SCAN can choose the wrong magnetic order, or give one to a crystal that really has none."], "caution": "Some of these results are doubtful; see the notes after them.", "structure": {"cell": {"a": 7.055, "b": 9.525, "c": 6.418}, "sites": [["Gd", "4c", 0.0993, 0.25, 0.4611], ["Sc", "4a", 0, 0, 0], ["S", "4c", 0.4549, 0.25, 0.6396], ["S", "8d", 0.1855, 0.5681, 0.6769]], "relaxed_in": "r²SCAN", "starting_structure": "a measured one from the Crystallography Open Database"}, "values": {"conductivity_W_per_m_K": 1.2, "conductivity_by_axis_W_per_m_K": {"a": 1.3, "b": 1.2, "c": 1.1}, "isotopically_pure_conductivity_W_per_m_K": 1.2, "conductivity_in_100_nm_grains_W_per_m_K": 1.0, "conductivity_by_axis_within_one_100_nm_grain_W_per_m_K": {"a": 1.1, "b": 1.1, "c": 0.95}, "frequency_below_which_heat_is_carried_in_100_nm_grains_cm-1": {"50%": 60, "90%": 253}, "percent_of_heat_by_the_lowest_three_branches_in_100_nm_grains": 40, "lattice_thermal_diffusivity_mm2_per_s": 0.62, "isochoric_heat_capacity_MJ_per_m3_K": 1.88, "heat_carriers": {"median_free_path_nm": 5.0, "median_speed_km_per_s": 2.1, "median_lifetime_ps": 2.6, "percent_of_heat_capacity_that_carries_half_the_heat": 0.92}, "frequency_below_which_heat_is_carried_cm-1": {"50%": 49, "90%": 239}, "percent_of_heat_by_frequency_cm-1": {"0 to 50": 52, "50 to 100": 17, "100 to 150": 10, "150 to 200": 6, "200 to 250": 6, "250 to 300": 5, "over 300": 4}, "percent_of_heat_by_branch": {"1": 15, "2": 20, "3": 11, "4": 12, "5": 2, "6": 2, "7 to 60": 38}, "modes_that_carry_the_most_heat": [{"branch": 4, "at": "q = (1/7, 0, 0)", "equivalent_wavevectors": 2, "frequency_cm-1": 41, "speed_km_per_s": 5.7, "lifetime_ps": 11, "percent_of_heat": 5.4}, {"branch": 2, "at": "q = (1/7, 0, 1/9)", "equivalent_wavevectors": 4, "frequency_cm-1": 25, "speed_km_per_s": 2.7, "lifetime_ps": 25, "percent_of_heat": 4.3}, {"branch": 4, "at": "q = (1/7, 0, 1/9)", "equivalent_wavevectors": 4, "frequency_cm-1": 49, "speed_km_per_s": 5.0, "lifetime_ps": 5.7, "percent_of_heat": 3.4}, {"branch": 3, "at": "q = (0, 0, 1/9)", "equivalent_wavevectors": 2, "frequency_cm-1": 28, "speed_km_per_s": 4.7, "lifetime_ps": 12, "percent_of_heat": 3.2}, {"branch": 2, "at": "q = (1/7, 0, 0)", "equivalent_wavevectors": 2, "frequency_cm-1": 22, "speed_km_per_s": 3.1, "lifetime_ps": 19, "percent_of_heat": 2.7}, {"branch": 2, "at": "q = (0, 1/5, 0)", "equivalent_wavevectors": 2, "frequency_cm-1": 22, "speed_km_per_s": 3.1, "lifetime_ps": 17, "percent_of_heat": 2.5}, {"branch": 3, "at": "q = (0, 1/5, 0)", "equivalent_wavevectors": 2, "frequency_cm-1": 33, "speed_km_per_s": 3.9, "lifetime_ps": 9.3, "percent_of_heat": 2.2}, {"branch": 1, "at": "q = (0, 1/5, 1/9)", "equivalent_wavevectors": 4, "frequency_cm-1": 23, "speed_km_per_s": 2.3, "lifetime_ps": 15, "percent_of_heat": 2.0}], "heat_capacity_weighted_anharmonic_linewidth_percent_of_frequency": 5.3, "cubic_forces_at_classical_thermal_displacements_percent_of_harmonic": 24, "four_phonon_percent_of_heat_carrying_phonons_scattering": 23, "tunnelling_percent_of_conductivity": 31}, "ground_state": {"method": "r²SCAN", "program": "dft", "energy_above_hull_meV_per_atom": 0, "magnetic_order": "antiferromagnetic", "kind_of_order_is_decided_in_this_method": false}, "notes_on_the_results": {"notes": ["The conductivity would be 27% higher without four-phonon scattering, and unchanged in the relaxation-time approximation.", "Our own correction for the longest sound waves, which phono3py's mesh samples poorly, gives 11% of the conductivity.", "The grains' walls are taken to scatter every phonon. The conductivity in grains includes 0.37 W/(m K) of tunnelling, which was calculated again with the walls' scattering added to the modes' widths. The values by axis within one grain include tunnelling.", "Tunnelling isn't calculated again for the mean values without four-phonon scattering and with one isotope of each element, but is held at 0.36 W/(m K).", "By the fitted force constants, the lowest optical mode at Γ is 34 cm⁻¹, with 60% of its kinetic energy on Gd and 30% on S (28% on S2); and the lowest mode of the waves that double the cell, at q = (0, 1/2, 0), is 37 cm⁻¹, moving the atoms mostly along c, with 61% of its kinetic energy on Gd, 27% on S (20% on S2) and 11% on Sc. Under 40 cm⁻¹ the fit can be off by tens of cm⁻¹, and can hide a weak instability. A mode can be low because its atoms are heavy, so these shares needn't show which atom is held most loosely.", "At 600 K its phonons are strongly damped. Heat then also shifts their frequencies, which is left out, and can change the value by a third or more.", "A separate calculation of its harmonic spectrum, by frozen waves, found no imaginary mode at its own wavevectors.", "The remaining notes are on the crystal's structure and ground state.", "The magnetic order is undecided, since the lowest states are too close to rank with confidence.", "The gap depends on the order: in r²SCAN and on the same k-points, another state, with a net moment of 3.5 μB per formula unit, has a gap that is 0.07 eV narrower."]}, "run_times": {"this_property": ["Drawing of randomly displaced supercells: 2 s on 4 vCPUs (AMD EPYC).", "r²SCAN single point, 16 runs (spin-polarised): from 4 s (60 atoms, 6 k-points) to 6 s (100 atoms, 2×2×2 k-mesh) on one H100 GPU, summing to 77 s.", "r²SCAN single point, 26 runs (spin-polarised): from 23 s (80 atoms, 3 k-points) to 3.7 min (100 atoms, 2×2×2 k-mesh) on 16 vCPUs, summing to 33 min.", "r²SCAN single point, 32 runs (spin-polarised): from 75 s (80 atoms, 4 k-points) to 10 min (100 atoms, 4 k-points) on 4 vCPUs, summing to 2.0 h.", "PBEsol single point, 2 runs (20 atoms, spin-polarised): 36 s (24 k-points) and 91 s (96 k-points) on 4 vCPUs (Intel Xeon).", "PBEsol relaxation (20 atoms, 24 k-points, spin-polarised, 5 steps): 27 s on 4 vCPUs (AMD EPYC 9R45).", "PBEsol single point with band energies, 2 runs (20 atoms, 96 k-points, spin-polarised): 83 s (bands at 52 k-points) and 2.4 min (bands at 29 k-points) on 4 vCPUs.", "PBEsol DFPT permittivity and Born charges with their ground state (20 atoms, 72 k-points, 480-point k-mesh for the field's response in a reduced basis, spin-polarised): 6.5 min on 16 vCPUs (AMD EPYC).", "phono3py and FourPhonon, phonon Boltzmann transport with three-phonon scattering and randomly sampled four-phonon processes, after a fit of force constants to given forces (20 atoms, 315 three-phonon q-points): 5.3 min on 16 vCPUs (AMD EPYC).", "Together these used 20 vCPU-hours and 77 s of an H100."]}}